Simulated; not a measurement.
{"step": "Ru(tmm)(CO)3* → Ru(CH2C(CH)CH2)(CO)3* + H*", "covered_by": "H*, 12 in the cell, or 7.5 a nm²", "abbreviations": {"tmm": "trimethylenemethane, C4H6"}, "face": "Ru(0001)", "about": "Part of a network of reactions for the thermal atomic layer deposition of Ru on itself. The slab was cut from the crystal at rev-vdW-DF2's lattice (a = 2.711, c = 4.276 Å), and is 6.4 Å thick, with its lowest 50% of atoms held. In rev-vdW-DF2's tests of this slab with Cl, CO and an adatom, a finer k-mesh than the energies' moved an energy of adsorption by up to 0.01 eV (0.5%), a wider cell (where the site was the same) by 0.01 eV (0.6%), and more held layers by 0.07 eV (3.3%), where the percentages are of those energies' mean size.", "method": "Plane-wave PAW DFT in our DFT code. rev-vdW-DF2 made the structures and vibrations, from starts that learned potentials proposed, and r²SCAN+rVV10, optB88-vdW and RPBE are single points on those structures. optB88-vdW is close kin to rev-vdW-DF2, so their agreement shows little. RPBE has no dispersion, so it binds large fragments too weakly, to the slab and to each other. A star marks what is adsorbed. Energies are electronic, with no zero-point energy unless they say so. PET-MAD ran with D3 dispersion. The slab is Ru100, with its lowest 50 atoms held, in a cell of 1.59 nm² by 25 Å, with a dipole correction. Its k-mesh is 2×2 shifted for structures and 3×3 shifted for energies, which are extrapolated from a Gaussian smearing of 0.2 eV. Each energy had a search for lower electronic states. rev-vdW-DF2's also tested for a magnet, and the other methods have spin only where it found one. In a bond or a structure the slab's atoms are marked (s) and the layer's (l), and z is from the slab's highest atom under the layer alone. Atoms count as bonded within 1.22 times the sum of their covalent radii plus 0.1 Å, and hollows of different stacking aren't told apart. Wavenumbers are with the slab held still, so by the reduced mass the stretch of a bond to one of its atoms is too low, by up to about half where that atom is much the lighter. The layer is held still too, so the stretch of a heavy atom's bond to one of its light atoms can be several times too low. The layer's copies are spectators, and whatever the equation names is added to them. Every structure has that same count, which stay whole on the slab but are arranged anew, and its energy is taken against the layer alone, as its own search arranged it, which needn't be the lowest way. What is added can squeeze the spectators into the rest of a small cell, which can cost more than on a wide face at this coverage. Only a metal atom that is added, bare or in a complex, may bond to spectators, and not if one of its ligands is their like. Any other bond to one counts as another species, and so as another step. Whether such a layer would form, or last at a process's temperature, isn't tested here. Each reactant and product is at its lowest found, in a cell of its own with the whole layer. But Ru(tmm)(CO)3* was sought by landing the free molecule, so a lower form may lie behind a barrier. A path may pass through such a form, and the values still count from the given one.", "the_layer_alone_in_rev-vdW-DF2": {"copies_by_their_bonds": {"H to 3 Ru": 12}}, "search": "The learned potential PET-MAD began 18 scans and 40 guesses with the bonds half made, tried tops in 64 further arrangements of the spectators, and refined the lowest. DFT tried 3 of its lowest paths, and a lower one may exist. Moves between sites, of the spectators too, are taken to be faster than the step.", "known_errors": ["Against 15 barriers of small molecules on Ru, Rh, Ir and NiAl, derived from measurements (three are those of functionals that match molecular beams, one of them RPBE), the mean absolute error was 0.41 eV (46% of the mean size) in rev-vdW-DF2, 0.50 (55%) in r²SCAN+rVV10, 0.35 (39%) in optB88-vdW and 0.16 (18%) in RPBE. On average rev-vdW-DF2 put the 7 from the gas 0.56 eV (77%) too low, the 5 splittings on the surface 0.29 eV (31%) too low and the 3 recombinations 0.28 eV (22%) too high. In rev-vdW-DF2, 29 differences between them of over 0.2 eV (0.87 on average) were 58% off, and 86% had the right sign. So rev-vdW-DF2 missed our pass mark (0.2 eV and 25%, with differences under 50% off and 85% right in sign). RPBE met it. Trends between faces are barely tested. No measured case had a halogen, a precursor or a large ligand, or was on Mo or a silicide.", "In all 26 whole reactions that were checked against tabulated enthalpies (of metal halides, carbonyls and RuO₄), all four methods put the way from the gaseous precursor to the film too far uphill, by a mean 1.6 to 1.9 eV a molecule (47% to 57% of the mean size). Their spread doesn't show this error, and how it's shared among the steps is unknown.", "That check is of clean faces. Among spectators only two values were checked, water's binding among O on Ru and CO's barrier to burning among O on Rh (with 0.44 of a layer, against the measured 0.5), and the mean absolute error was 0.18 eV (20% of the mean size) in rev-vdW-DF2, 0.33 (37%) in r²SCAN+rVV10, 0.18 (21%) in optB88-vdW and 0.27 (30%) in RPBE. These are too few for a pass.", "A lower arrangement may exist. A fragment that is no step's reactant has seldom had such a start.", "Of 161 random states and tops on covered faces, a search twice as long from another seed found one lower by over 0.1 eV for 29 (18%), by 1.12 eV at most, and only a higher one for 25. It found one for 1 of the 2 that had none.", "In 14 random cases with no spin in the narrower cells, VASP's r²SCAN+rVV10 gave the saddles' heights over their two ends within 0.008 eV of this program's on average (1.0% of their mean size), and 0.04 eV at worst."], "outcome": "The top is a saddle that was converged on DFT's forces, with a negative curvature along its mode. DFT relaxations from its two sides gave the structures before and after it. Those could stop at 0.05 eV/Å, so either may be a shelf and no true minimum.", "top_above_the_reactants_eV": {"covered": {"rev-vdW-DF2": 0.29, "r²SCAN+rVV10": 0.29, "optB88-vdW": 0.34, "RPBE": 0.33, "range": "0.05 eV, 16% of their mean size (0.05 eV without RPBE)"}, "clean": {"rev-vdW-DF2": 0.36, "r²SCAN+rVV10": 0.38, "optB88-vdW": 0.49, "RPBE": 0.59}}, "top_above_the_free_molecule_eV": {"covered": {"rev-vdW-DF2": -2.81, "r²SCAN+rVV10": -3.37, "optB88-vdW": -2.59, "RPBE": -0.39, "range": "2.98 eV, 130% of their mean size (0.78 eV without RPBE)", "signs": "agree"}, "clean": {"rev-vdW-DF2": -3.04, "r²SCAN+rVV10": -3.62, "optB88-vdW": -2.73, "RPBE": -0.48}}, "rise_of_the_top_from_the_clean_face_eV": {"rev-vdW-DF2": 0.22, "r²SCAN+rVV10": 0.24, "optB88-vdW": 0.14, "RPBE": 0.09, "range": "0.15 eV, 87% of their mean size (0.10 eV without RPBE)", "signs": "agree"}, "entrance": "PET-MAD pressed the molecule through the layer onto the slab and lifted it off in several ways, and DFT relaxed only the highest point of the lowest one or two, with the height of its centre held and springs that keep its bonds from stretching far, which can raise it. A point whose layer then moved by over 0.8 Å is passed over, so the easiest way in may be lower. It lay 3.6 Å from the slab, and at -0.35 eV against the free molecule in rev-vdW-DF2. So no clear barrier over the gas was seen, but the potential may hide one further in.", "rates": {"about": "By transition-state theory, at kT/h over the highest in free energy of the top and the two sides, with no tunnelling, diffusion or count of equivalent paths. Where two fragments meet, a constant is per site, and is to be multiplied by both coverages. The adsorbate's atoms vibrate harmonically on a rigid slab, with imaginary modes and those under 50 cm⁻¹ raised to that, which understates the entropy of what is loosely bound. They leave out the layer's own vibrations and the entropy of its arrangements. The products apart have no energy here, so no rise to them is counted.", "°C": [200, 300, 400], "forward": {"rev-vdW-DF2_zero_point_change_to_the_top_eV": -0.14, "rev-vdW-DF2_prefactor_over_the_top_at_300_°C_per_s": "1.1e+13", "log10_rate_constant_per_s": {"rev-vdW-DF2": [11.4, 11.7, 12.0], "r²SCAN+rVV10": [11.3, 11.7, 11.9], "optB88-vdW": [10.8, 11.2, 11.6], "RPBE": [11.0, 11.4, 11.7], "range": [0.6, 0.5, 0.4], "range_without_RPBE": [0.6, 0.5, 0.4]}}, "from_the_gas": {"about": "Of an ideal gas that is trapped at every collision, and then either leaves or takes this step, on 15 sites a nm². It assumes a free way to where the path begins, which may be a ready hole in the layer, so the real chance may be orders of magnitude lower.", "collisions_per_site_and_s_at_10_Pa": [5200.0, 4700.0, 4400.0], "log10_chance_per_collision_if_the_way_in_is_free": {"rev-vdW-DF2": [0.0, 0.0, 0.0], "r²SCAN+rVV10": [0.0, 0.0, 0.0], "optB88-vdW": [0.0, 0.0, 0.0], "RPBE": [-0.1, -0.4, -0.9], "range": [0.1, 0.4, 0.9], "range_without_RPBE": [0.0, 0.0, 0.0]}}}, "in_rev-vdW-DF2": {"apart": {"Ru(tmm)(CO)3*": "Ru to 3 Ru; C to 3 Ru; H to 1 Ru; C to 1 Ru (×2)", "H*": "H to 3 Ru"}, "along_the_path": {"before": {"eV_against_the_top_on_the_structures_mesh": -0.3, "parting_C2–H3_Å": 1.15, "bonded": "Ru to 3 Ru; C to 3 Ru; H to 1 Ru; C to 1 Ru (×2)"}, "top": {"eV_against_the_top_on_the_structures_mesh": 0.0, "parting_C2–H3_Å": 1.58, "bonded": "Ru to 3 Ru; C to 3 Ru; H to 1 Ru (×2); C to 1 Ru (×2)"}, "after": {"eV_against_the_top_on_the_structures_mesh": -0.56, "parting_C2–H3_Å": 3.04, "bonded": "Ru to 3 Ru; C to 3 Ru; H to 3 Ru; H to 1 Ru; C to 1 Ru (×2)"}}, "at_the_top": {"bonds_to_the_slab_Å": {"Ru1–Ru(s)": [2.64, 2.76, 2.83], "C2–Ru(s)": [2.11, 2.11, 2.28], "H3–Ru(s)": [1.67], "H4–Ru(s)": [1.89], "C12–Ru(s)": [2.01], "C14–Ru(s)": [1.92]}, "own_bonds_Å": {"C2–H4": 1.18, "Ru1–C5": 2.21, "C2–C5": 1.48, "Ru1–C6": 2.24, "C5–C6": 1.43, "Ru1–C9": 2.19, "C5–C9": 1.44, "Ru1–C12": 2.05, "C12–O13": 1.21, "Ru1–C14": 2.45, "C14–O15": 1.18, "Ru1–C16": 1.9, "C16–O17": 1.15}, "bader_charge_e": -0.84, "bader_charges_e": {"Ru1": 0.62, "C2": -0.36, "C5": -0.05, "C6": -0.13, "C9": -0.12, "C12": 0.62, "O13": -1.11, "C14": 0.76, "O15": -1.11, "C16": 0.97, "O17": -1.1}, "work_function_eV": {"the_layer_alone": 5.31, "with_it": 5.09}, "wavenumbers_cm-1": "801i 35 51 58 63 77 98 120 128 165 212 216 267 287 344 366 372 400 404 414 423 433 448 461 473 499 537 578 630 751 774 805 878 907 940 947 996 1247 1288 1353 1426 1441 1593 1824 1831 2001 2193 3005 3026 3096 3115", "to_the_nearest_spectators_Å": ["H4–H(l) 2.31", "H10–H(l) 2.33", "H7–H(l) 2.92"], "structure_Å": "Ru1 0.00 0.00 2.29; C2 2.57 1.65 1.51; H3 4.02 1.07 1.71; H4 2.76 2.78 1.80; C5 1.87 1.10 2.70; C6 0.81 1.81 3.34; H7 0.50 2.78 2.94; H8 0.66 1.68 4.41; C9 1.99 -0.26 3.16; H10 2.68 -0.93 2.64; H11 1.91 -0.44 4.23; C12 -0.48 -1.94 1.85; O13 -0.89 -2.99 2.29; C14 -1.98 1.42 1.97; O15 -2.55 1.85 2.90; C16 -0.87 -0.41 3.93; O17 -1.40 -0.67 4.92; Ru(s) -0.12 -1.28 -0.01; Ru(s) -1.49 1.08 0.15; Ru(s) 1.20 1.03 0.03; Ru(s) 3.95 1.03 0.05; Ru(s) 2.59 3.37 0.02; H(l) 2.58 4.96 1.04; H(l) 3.93 -2.08 1.05; H(l) -0.14 4.93 1.06"}}, "doubts": ["Some of these results are doubtful; see the notes after them."], "notes_on_the_results": {"doubts": ["In rev-vdW-DF2 1 of 5 starts of Ru(tmm)(CO)3* didn't stay as they were. The lowest of those became Ru(tmm)(CO)2* + CO*, 0.20 eV below the given state, which may be short-lived.", "In rev-vdW-DF2 1 of 5 starts of Ru(tmm)(CO)3* on the clean face didn't stay as they were. The lowest of those became Ru(tmm)(CO)2* + CO*, 0.20 eV below the given state, which may be short-lived."]}, "run_times": ["a search for a fragment's layers with the learned potential PET-MAD (138 atoms): 2,236 s on 16 vCPUs (AMD EPYC).", "anneals by molecular dynamics, and relaxations with a learned potential, and not DFT (112 atoms): 96 s on one shared H100.", "relaxations with a learned potential, and not DFT (112 atoms): 1 s on one shared H100.", "rev-vdW-DF2 relaxation of a slab in our DFT code, 4 runs (112 atoms): 59 to 76 s each on 16 vCPUs (AMD EPYC).", "rev-vdW-DF2 single point on a slab in our DFT code, with a search for lower electronic states, 4 runs (112 to 129 atoms): 41 to 815 s each on 16 vCPUs (AMD EPYC).", "a search for a fragment's poses with the learned potential PET-MAD (117 atoms): 906 s on 16 vCPUs (AMD EPYC).", "a search for a step's saddles with the learned potential PET-MAD, 2 runs (117 to 129 atoms): 574 to 727 s each on 16 vCPUs (AMD EPYC).", "a search for a fragment's poses among spectators with the learned potential PET-MAD (129 atoms): 807 s on 16 vCPUs (AMD EPYC).", "rev-vdW-DF2 search for a saddle and its ends in our DFT code, with the learned potential PET-MAD choosing the steps (129 atoms): 2,218 s on 16 vCPUs (AMD EPYC).", "r²SCAN+rVV10 single point on a slab in our DFT code, with a search for lower electronic states, 2 runs (112 to 129 atoms): 263 to 424 s each on 16 vCPUs (AMD EPYC).", "optB88-vdW single point on a slab in our DFT code, with a search for lower electronic states, 2 runs (112 to 129 atoms): 121 to 125 s each on 16 vCPUs (AMD EPYC).", "RPBE single point on a slab in our DFT code, with a search for lower electronic states, 2 runs (112 to 129 atoms): 62 to 90 s each on 16 vCPUs (AMD EPYC).", "rev-vdW-DF2 force constants of an adsorbate by finite differences in our DFT code, 3 runs (129 atoms): 1,148 to 1,375 s each on 16 vCPUs (AMD EPYC)."]}